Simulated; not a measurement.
{"material": "amorphous Zr₅₇Ta₂₇Al₁₆ oxide", "family": "optical oxide films and glasses", "design": {"base": "Zr", "second": "Al", "second_percent": 16, "third": "Ta", "third_percent": 27, "fourth": null, "fourth_percent": 0}, "nominal_atomic_percent": {"Al": 5.24, "O": 67.27, "Ta": 8.84, "Zr": 18.66}, "method": "One cell of this glass, which learned potentials quenched from the melt and DFT then relaxed. One cell's values scatter about the glass's. Springs kept the hot anions from pairing. So fast a quench leaves more disorder than a real glass has, and the composition may really crystallise or unmix. VASP then calculated the cells in r²SCAN+rVV10 at one k-point, without spin. A cell counts as relaxed if no force is over 0.15 eV/Å. A learned potential proposes how the ions follow a strain or a field, and directions in which it slides are pinned. That can leave one cell's modulus a fifth too high. The moduli are Voigt's averages, an upper bound. Neighbours are counted within 1.32 times the cation's usual distance to its three nearest anions, and their means are over the cations. The mean bond length averages each kind of bond's median. The formation energy is from the elements' crystals and molecules, whose runs had their own cutoff and k-meshes, with no correction. The electrons' responses are plain r²SCAN's. The spectrum is of independent electrons on a finer mesh, with the empty bands raised by HSE06's shift. Tauc's line is fitted where α is 30,000 to 200,000 per cm, and no gap is given where it ends well below the cells' lowest transitions. The index is at 633 nm, from ε∞ in a finite field, with that spectrum's dispersion.", "check_against_measurements": {"summary": "Against measurements on dense films and bulk glasses of oxides and oxynitrides, this method's mean error, and its root-mean-square error in a change, were: density 1% low and 5% (45 cases); Young's modulus 18% low and 21% (29 cases); index 1% high and 3% (34 cases); dielectric constant κ 3% low and 37% (76 cases); Tauc gap 13% low and 23% (31 cases, and 1 with no value). Over amorphous materials of all sorts, they were 1% high and 2% for 50 bond lengths, and 1% high and 13% for 53 coordination numbers. No formation energy or thermal conductivity was compared.", "properties": {"density": {"bar": "met", "least_change_taken_as_resolved": "12%"}, "Young's modulus": {"bar": "missed, with an error in a change of 21% (23% among films), against a bar of 11% and 64% for predicting no change", "least_change_taken_as_resolved": "26%"}, "refractive index": {"bar": "missed, with an error in a change of 4.1% among films, against a bar of 3.5% and 19% for predicting no change", "least_change_taken_as_resolved": "7%"}, "dielectric constant κ": {"bar": "missed, with an error in a change of 37% (45% among films), against a bar of 15% and 90% for predicting no change", "least_change_taken_as_resolved": "57%"}, "Tauc gap": {"bar": "missed, with an error in a change of 23%, against a bar of 9% and 39% for predicting no change", "least_change_taken_as_resolved": "26%"}, "mean bond length": {"bar": "missed, with an error in a change of 2.7% among films, against a bar of 2% and 22% for predicting no change", "least_change_taken_as_resolved": "4%"}, "mean coordination number": {"bar": "missed, with an error in a change of 13% (15% among films), against a bar of 10% and 69% for predicting no change", "least_change_taken_as_resolved": "17%"}}}, "known_limit": "In the comparison with measurements, five of nine films with much La or Zr had a calculated κ of 1.6 to 1.8 times the measured one, though two of LaLuO₃ had a third too little. So a rise in κ that comes from adding either may not be real.", "atoms_in_the_cell": {"Al": 5, "O": 66, "Ta": 9, "Zr": 18}, "density_g_per_cm3": 6.153, "youngs_modulus_gpa": 136.315, "mean_coordination": 6.188, "mean_bond_length_angstrom": 2.066, "formation_energy_ev_per_atom": -3.414, "bulk_modulus_gpa": 109.445, "shear_modulus_gpa": 52.737, "failures": [], "structure_from_the_learned_potential": {"cubic_cell_side_angstrom": 10.694, "positions_angstrom": {"Al": [[10.236, 0.898, 5.181], [9.125, 3.083, 7.326], [3.369, 4.628, 2.039], [3.743, 0.817, 7.42], [1.885, 7.396, 1.617]], "O": [[10.312, 5.035, 2.42], [3.359, 7.431, 9.267], [7.902, 0.635, 3.053], [3.154, 8.678, 1.125], [8.704, 10.684, 5.893], [10.001, 9.832, 8.04], [2.746, 10.181, 7.885], [2.58, 7.732, 3.226], [5.936, 8.67, 1.596], [2.565, 5.156, 3.602], [9.77, 9.416, 1.052], [2.746, 3.186, 10.24], [2.6, 5.851, 0.905], [4.422, 7.557, 6.642], [0.753, 1.27, 1.134], [5.087, 7.679, 4.018], [1.58, 7.312, 5.679], [0.52, 4.806, 10.363], [7.21, 3.054, 1.788], [6.06, 10.135, 4.089], [8.872, 7.454, 7.509], [10.672, 2.062, 3.838], [1.745, 3.414, 1.969], [4.899, 3.042, 6.83], [7.1, 0.085, 8.226], [5.982, 3.022, 9.758], [3.19, 5.04, 8.487], [4.323, 5.081, 5.662], [6.177, 6.801, 9.347], [7.945, 4.617, 10.299], [4.243, 2.95, 1.717], [0.837, 6.669, 8.299], [0.235, 7.526, 2.706], [9.423, 6.673, 10.141], [1.568, 4.418, 5.96], [1.816, 10.291, 2.977], [5.982, 1.054, 0.631], [8.24, 2.472, 8.754], [7.598, 2.951, 6.341], [10.113, 5.301, 4.804], [0.814, 10.481, 5.802], [9.399, 4.83, 7.522], [4.53, 1.368, 8.837], [4.276, 0.575, 2.827], [9.879, 7.817, 5.073], [8.071, 8.874, 9.499], [6.531, 5.354, 7.295], [5.01, 9.578, 9.679], [1.133, 7.64, 0.004], [8.402, 0.774, 0.329], [2.47, 1.949, 7.02], [9.925, 10.184, 3.776], [8.043, 8.142, 3.374], [5.158, 0.433, 6.514], [2.7, 2.56, 4.33], [5.718, 2.926, 4.233], [10.282, 1.932, 6.664], [1.055, 10.075, 9.687], [3.242, 0.663, 0.409], [4.944, 5.518, 2.242], [7.136, 8.81, 6.015], [7.329, 5.697, 4.217], [9.623, 3.119, 0.613], [3.327, 9.338, 4.871], [8.295, 6.276, 1.811], [0.521, 2.044, 9.14]], "Ta": [[3.136, 3.405, 5.937], [8.225, 9.451, 7.541], [9.447, 5.184, 0.634], [9.45, 6.629, 3.496], [7.946, 9.758, 4.324], [4.308, 2.133, 10.588], [2.037, 6.054, 9.603], [7.65, 2.54, 0.056], [0.885, 2.871, 0.031]], "Zr": [[9.737, 0.483, 1.908], [4.104, 9.227, 2.819], [0.887, 0.487, 7.832], [10.212, 8.714, 9.989], [0.819, 3.969, 3.857], [10.496, 6.399, 6.57], [2.458, 1.405, 2.486], [6.386, 4.359, 5.441], [6.364, 2.003, 7.828], [6.591, 9.767, 10.679], [2.996, 9.381, 9.926], [1.059, 8.973, 4.402], [7.905, 6.062, 8.698], [5.086, 9.286, 5.781], [6.349, 6.735, 2.629], [3.313, 6.714, 4.855], [6.044, 1.673, 2.825], [4.79, 6.234, 8.058]]}}, "structure_relaxed_by_dft": {"cubic_cell_side_angstrom": 10.638, "positions_angstrom": {"Al": [[10.19, 0.876, 5.129], [9.105, 3.064, 7.301], [3.333, 4.6, 2.055], [3.746, 0.818, 7.379], [1.864, 7.352, 1.613]], "O": [[10.2, 4.958, 2.437], [3.382, 7.321, 9.231], [7.873, 0.656, 3.034], [3.159, 8.612, 1.108], [8.649, 0.003, 5.868], [9.929, 9.823, 8.012], [2.79, 10.089, 7.79], [2.575, 7.701, 3.207], [5.918, 8.668, 1.588], [2.5, 5.133, 3.599], [9.754, 9.341, 1.019], [2.722, 3.222, 10.167], [2.585, 5.807, 0.907], [4.393, 7.518, 6.613], [0.761, 1.232, 1.085], [5.081, 7.687, 4.018], [1.594, 7.27, 5.654], [0.499, 4.774, 10.311], [7.188, 3.065, 1.797], [6.0, 10.144, 4.067], [8.869, 7.436, 7.472], [0.04, 1.975, 3.742], [1.713, 3.397, 1.96], [4.883, 3.089, 6.836], [7.056, 0.076, 8.261], [5.938, 3.034, 9.705], [3.115, 4.974, 8.325], [4.323, 5.062, 5.6], [6.119, 6.69, 9.334], [7.897, 4.581, 10.228], [4.21, 2.962, 1.725], [0.83, 6.683, 8.289], [0.231, 7.435, 2.682], [9.386, 6.638, 10.103], [1.518, 4.456, 5.981], [1.768, 10.209, 2.926], [5.955, 1.084, 0.633], [8.212, 2.442, 8.717], [7.583, 2.947, 6.301], [10.013, 5.217, 4.813], [0.811, 10.406, 5.765], [9.376, 4.803, 7.535], [4.508, 1.361, 8.8], [4.213, 0.61, 2.824], [9.828, 7.739, 5.052], [8.012, 8.753, 9.438], [6.543, 5.377, 7.208], [5.005, 9.511, 9.621], [1.159, 7.587, 10.626], [8.357, 0.739, 0.319], [2.462, 1.945, 7.021], [9.856, 10.106, 3.769], [7.994, 8.111, 3.364], [5.179, 0.483, 6.479], [2.658, 2.582, 4.366], [5.672, 2.915, 4.232], [10.253, 1.952, 6.566], [1.088, 10.004, 9.594], [3.222, 0.657, 0.405], [4.878, 5.53, 2.295], [7.075, 8.774, 5.984], [7.359, 5.694, 4.168], [9.573, 3.081, 0.61], [3.286, 9.32, 4.844], [8.22, 6.258, 1.781], [0.491, 2.042, 9.046]], "Ta": [[3.102, 3.444, 5.98], [8.172, 9.394, 7.507], [9.378, 5.146, 0.642], [9.353, 6.553, 3.51], [7.883, 9.73, 4.3], [4.267, 2.135, 10.544], [2.028, 5.97, 9.562], [7.596, 2.52, 0.059], [0.871, 2.836, 0.011]], "Zr": [[9.708, 0.454, 1.894], [4.075, 9.217, 2.793], [0.91, 0.467, 7.765], [10.182, 8.64, 9.895], [0.795, 3.945, 3.865], [10.493, 6.336, 6.547], [2.385, 1.412, 2.528], [6.391, 4.356, 5.389], [6.333, 1.994, 7.784], [6.603, 9.748, 10.598], [3.01, 9.288, 9.854], [1.039, 8.885, 4.362], [7.877, 6.054, 8.661], [5.025, 9.259, 5.766], [6.308, 6.76, 2.58], [3.327, 6.691, 4.817], [6.006, 1.664, 2.825], [4.763, 6.151, 7.993]]}}, "run_times": ["melt and quench on the learned potential PET-MAD-S 1.6 (with VASP's single points, to correct its pressure), 6 runs (98 to 101 atoms): 7,807 to 10,423 s each on 4 vCPUs (AMD EPYC).", "r²SCAN+rVV10 relaxation in VASP, 6 runs (98 to 101 atoms): 371 to 1,185 s each on 16 vCPUs (AMD EPYC, Intel Xeon).", "r²SCAN response to a field in VASP, 4 runs (98 to 101 atoms): 859 to 3,890 s each on 16 vCPUs (AMD EPYC, Intel Xeon).", "r²SCAN+rVV10 force constants in VASP, 4 runs (98 to 101 atoms): 457 to 777 s each on 16 vCPUs (AMD EPYC, Intel Xeon).", "r²SCAN+rVV10 elastic constants in VASP, 6 runs (98 to 101 atoms): 663 to 2,618 s each on 16 vCPUs (AMD EPYC, Intel Xeon).", "HSE06 levels in VASP, 4 runs (98 to 101 atoms): 157 to 268 s each on 16 vCPUs (AMD EPYC, Intel Xeon).", "r²SCAN optical spectrum in VASP, 4 runs (98 to 101 atoms): 531 to 843 s each on 16 vCPUs (AMD EPYC, Intel Xeon)."]}